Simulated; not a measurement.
{"formula": "MgRuO4", "space_group": "P2/c", "property": "surface energy and band edges", "of": {"face": "(0 1 0)", "termination": "4 O, with 2 Ru at 0.25 Å beneath it as cut"}, "method": {"name": "r²SCAN on a slab", "program": "dft", "known_error": "Magnets with a gap are untested, and on ten faces of other crystals ionisation energies were on average 0.8 eV too low in r²SCAN and 0.4 eV off in HSE06, and up to 1.7 and 1.1 too low."}, "notes": ["The slab was started in the crystal's magnetic order, and no other was tried at the face.", "The band edges given are the crystal's own.", "The surface stress is rough: in our test on one face of a metal, it went from 0.8 to 1.9 N/m with the mesh and the thickness.", "The moments are sizes, for each element's outermost atoms, however deep those lie. Each is within a sphere whose radius is about 0.4 of its atom's shortest bond, so a change in that bond at the face changes the value by that alone.", "The cut breaks 17.1 Ru–O (1.94 to 2.09 Å) bonds per nm², for the two new faces together.", "The slab's atoms weren't shaken in DFT, so any distortion that orders the orbitals at the face may have been missed. In our tests with a U on six faces whose ions have a choice of orbitals, shaking lowered two surface energies, by 12 and 23%.", "The slab is bare and stoichiometric. A learned potential (PET-OMat) chose its cut and starting positions, from which r²SCAN relaxed it, with its middle held. A reconstruction may have been missed.", "The remaining notes are on the crystal's structure and ground state.", "r²SCAN can choose the wrong magnetic order, or give one to a crystal that really has none."], "caution": "Some of these results are doubtful; see the notes after them.", "values": {"surface_energy_J_per_m2": 0.78, "ionisation_energy_eV": 6.43, "electron_affinity_eV": 6.23, "work_function_eV": 6.4, "gap_at_face_eV": 0.0, "tensile_surface_stress_averaged_over_directions_N_per_m": -0.6, "outer_atoms_move_out_from_slab_middle_A": {"O": {"least": 0.17, "greatest": 0.95}}, "moment_within_spheres_of_topmost_atoms_μB": {"Ru": 0.51}, "their_moment_within_spheres_in_the_crystal_μB": {"Ru": 0.82}}, "structure": {"cell": {"a": 4.637, "b": 5.502, "c": 5.048, "beta": 92.88}, "sites": [["Mg", "2e", 0, 0.1655, 0.25], ["Ru", "2f", 0.5, 0.6623, 0.25], ["O", "4g", 0.236, 0.1328, 0.6066], ["O", "4g", 0.2881, 0.3834, 0.0701]], "relaxed_in": "r²SCAN", "starting_structure": "a calculated one from the Open Quantum Materials Database", "slab": {"atoms": 144, "thickness_A": 16.5, "surface_cell": {"a": 10.1, "b": 10.33, "gamma": 116.3}}}, "ground_state": {"method": "r²SCAN", "program": "dft", "energy_above_hull_meV_per_atom": 43, "magnetic_order": "antiferromagnetic"}, "notes_on_the_results": {"notes": ["Relaxing moves O atoms by up to 1.5 Å, so the values are of a face that has rearranged, and may no longer end as it was cut.", "The slab has next to no gap. That may be because its faces have states of their own, but also because its d or f electrons have filled other orbitals than in the crystal, so all its values are doubtful.", "A calculation of the band edges in HSE06 failed.", "The surface stress isn't converged with thickness: a thinner slab gives -0.9 N/m.", "The remaining notes are on the crystal's structure and ground state.", "In its magnetic order, a distortion shifts atoms by up to 0.07 Å, which is averaged out in the structure that is given.", "Without a U, the gap in r²SCAN of a compound with moments on an open d shell can be several times too narrow.", "The ground state leaves out spin–orbit coupling, which is strong on Ru, and can change or remove the moments, and with them the order and any gap."]}, "run_times": {"this_property": ["The learned potential PET-OMat, first guess at the structure, which DFT may not use (48 atoms): 12 s on 4 vCPUs (Intel Xeon).", "The learned potential PET-OMat, screening and relaxations of candidate slabs, 6 runs: from 10 s (at most 96 atoms) to 18 min (at most 200 atoms, 8 faces) on 16 vCPUs, summing to 29 min.", "r²SCAN relaxation in a fixed cell, 10 runs (spin-polarised, cell with vacuum): from 2.1 min (96 atoms, 9 k-points, 7 steps) to 22 min (192 atoms, 14 k-points, 7 steps) on 16 vCPUs, summing to 96 min.", "r²SCAN relaxation in a fixed cell, 2 runs (240 atoms, 12 k-points, spin-polarised, cell with vacuum): 16 min (7 steps) and 21 min (9 steps) on 32 vCPUs (Intel Xeon).", "r²SCAN single point, 13 runs (spin-polarised): from 75 s (96 atoms, 4 k-points, cell with vacuum) to 24 min (192 atoms, 30 k-points, cell with vacuum) on 16 vCPUs, summing to 96 min.", "r²SCAN single point, 2 runs (240 atoms, 24 k-points, spin-polarised, cell with vacuum): 21 to 22 min each on 32 vCPUs (Intel Xeon).", "r²SCAN single point with band energies, 3 runs (spin-polarised): from 13 s (48 atoms, 16 k-points, bands at 1 k-point) to 14 min (144 atoms, 36 k-points, bands at 14 k-points, cell with vacuum) on 16 vCPUs, summing to 14 min.", "r²SCAN single point with band energies, 2 runs (240 atoms, 24 k-points, bands at 14 k-points, spin-polarised, cell with vacuum): 20 to 31 min each on 32 vCPUs (Intel Xeon).", "HSE06 single point with band energies (48 atoms, 16 k-points, bands at 2 k-points, spin-polarised): 68 s on 32 vCPUs (AMD EPYC).", "HSE06 single point, unfinished (96 atoms, 4 k-points, spin-polarised, cell with vacuum): 7.5 h on 32 vCPUs (Intel Xeon).", "HSE06 single point, 3 runs (144 atoms, spin-polarised, cell with vacuum): from 34 min (4 k-points) to 61 min (8 k-points) on 32 vCPUs (Intel Xeon), summing to 2.4 h.", "Together these used 448 vCPU-hours.", "These runs were for 4 cuts of its faces together."]}}